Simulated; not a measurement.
{"formula": "MgGa2S4", "space_group": "R-3m", "property": "spin–orbit splittings at the band edges", "method": {"name": "r²SCAN with spin–orbit coupling", "program": "dft", "known_error": "In our tests on 11 semiconductors with no atom heavier than tellurium, r²SCAN's split-off energies were typically 5% under the measured ones (in Carrier and Wei, arXiv:cond-mat/0403409), while its gaps are usually too narrow, and its spin splittings have had only one test against measurement (Sakano et al., arXiv:1205.3005)."}, "notes": ["The bands, and so the gap, were made self-consistent with spin–orbit coupling, with no atom moved.", "The crystal has an inversion, which with time reversal keeps every level twofold, so no band's spins are split.", "The remaining notes are on the crystal's structure and ground state.", "The gap in r²SCAN+rVV10 is typically 20 to 30% too narrow, by our tests."], "structure": {"cell": {"a": 3.695, "c": 36.666}, "sites": [["Mg", "3a", 0, 0, 0], ["Ga", "6c", 0, 0, 0.2369], ["S", "6c", 0, 0, 0.1234], ["S", "6c", 0, 0, 0.2963]], "relaxed_in": "r²SCAN+rVV10", "starting_structure": "a calculated one from the Alexandria database"}, "values": {"r²SCAN_gap_without_the_coupling_eV": 1.71, "r²SCAN_gap_with_the_coupling_eV": 1.68, "valence_top_at": "Γ", "conduction_bottom_at": "Γ", "valence_spin_splitting_meV": 0, "valence_spin_splitting_coefficient_α_eV_Å": 0, "conduction_spin_splitting_meV": 0, "conduction_spin_splitting_coefficient_α_eV_Å": 0}, "ground_state": {"method": "r²SCAN+rVV10", "program": "dft", "energy_above_hull_meV_per_atom": 10, "magnetic_order": "none"}, "notes_on_the_results": {"notes": ["Without the coupling, neither edge is a threefold level that lies clear of the other bands, so no split-off energy is given.", "The remaining notes are on the crystal's structure and ground state.", "The crystal lies 10 meV per atom above another structure of this formula, one from the Materials Project in space group C2/c."]}, "run_times": {"this_property": ["r²SCAN single point, 2 runs (7 atoms): 6 s (100 k-points) and 8 s (256 k-points) on 4 vCPUs (AMD EPYC).", "r²SCAN single point with band energies, 2 runs (7 atoms, 100 k-points): 6 s (bands at 3 k-points) and 9 s (bands at 59 k-points) on 4 vCPUs (AMD EPYC).", "r²SCAN+SOC single point with band energies (7 atoms, 100 k-points, with a search for the band edges over many further k-points): 8 s on 16 vCPUs (AMD EPYC).", "Together these used 4.1 vCPU-minutes."]}}